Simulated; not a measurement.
{"formula": "CsTlNpSe3", "space_group": "P2_1/m", "property": "effective masses", "method": {"name": "r²SCAN+rVV10 without spin–orbit coupling or phonons, as the bare bands' conductivity masses, averaged over each edge's carriers at 300 K", "program": "The DFT code and BoltzTraP2 26.3.1", "known_error": "We have no test on magnets or on bands as narrow as its electrons', whose masses depend strongly on the functional, and whose real carriers often hop as small polarons."}, "notes": ["A carrier's mass is the harmonic mean over directions.", "The distance to the next band is the least at one k-point, among the states within 0.1 eV of the edge.", "The moments are held in their order, which a real crystal may have lost at 300 K. Another order, even of nearly the same energy, can halve or double a heavy mass.", "Values are capped at 50 mₑ. A heavier mass is only rough, and the interpolation's noise can make it far too light.", "In reality an actinide's 5f bands are much changed by spin–orbit coupling and by correlation, which are left out, so the figures for any edge that is made of them are only a rough guide.", "The remaining notes are on the crystal's structure and ground state.", "A partly filled 5f shell has several states in r²SCAN, and a calculation can end in one that is up to 0.1 eV per atom above the lowest, with another gap and another ranking of the magnetic orders.", "The ground state's moments on neptunium are the spins alone, without the orbital moments that spin–orbit coupling brings. The real moments on neptunium, and their order, may be quite different, or they may vanish.", "r²SCAN puts the filled 5f levels of neptunium too high and the empty ones too low, so the real gap may be much wider than r²SCAN's.", "r²SCAN+rVV10 can choose the wrong magnetic order, or give one to a crystal that really has none."], "caution": "Some of these results are doubtful; see the notes after them.", "values": {"electron_mass_mₑ": 16, "electron_masses_by_direction_mₑ": {"along b": 5.6, "along a": "over 50", "normal to the ab plane": "over 50"}, "electron_density_of_states_mass_mₑ": 12, "effective_density_of_conduction_states_at_300_K_per_cm3": 1.1e+21, "distance_to_the_next_conduction_band_of_its_spin_eV": 0.0, "hole_mass_mₑ": 2.5, "hole_masses_by_direction_mₑ": {"along b": 1.5, "at 7° from a": 2.4, "at 7° from the normal to the ab plane": 8.6}, "hole_density_of_states_mass_mₑ": 1.7, "effective_density_of_valence_states_at_300_K_per_cm3": 5.6e+19, "distance_to_the_next_valence_band_of_its_spin_eV": 0.08}, "structure": {"cell": {"a": 8.942, "b": 4.282, "c": 10.433, "beta": 97.1}, "sites": [["Cs", "2e", 0.0899, 0.25, 0.1854], ["Tl", "2e", 0.752, 0.25, 0.5054], ["Np", "2e", 0.4134, 0.25, 0.8276], ["Se", "2e", 0.1489, 0.25, 0.6701], ["Se", "2e", 0.4758, 0.25, 0.3107], ["Se", "2e", 0.6859, 0.25, 0.0121]], "relaxed_in": "r²SCAN+rVV10", "starting_structure": "a calculated one from the Alexandria database"}, "ground_state": {"method": "r²SCAN+rVV10", "program": "dft", "energy_above_hull_meV_per_atom": 0, "magnetic_order": "antiferromagnetic", "kind_of_order_is_decided_in_this_method": false}, "notes_on_the_results": {"notes": ["Electrons: 5.59 mₑ along b, 170 along a and 350 normal to the ab plane, with a harmonic mean of 16.0. Their density-of-states mass, with all bands and valleys, is 12.5 mₑ. At the edge's own wavevector, the next band of its spin lies 0.03 eV higher. Among the states within 0.1 eV of the edge, that vertical distance falls to zero.", "The gap of these bands, 0.88 eV, is well under HSE06's, 1.71, so their edges may be other states than the real ones, or have other shapes.", "The magnetic cell is twice as large as the crystal's primitive cell. That folds the bands, so the next band can be the same one, brought from another wavevector.", "The remaining notes are on the crystal's structure and ground state.", "The magnetic order is undecided, since the lowest states are too close to rank with confidence.", "The gap depends on the order: in r²SCAN+rVV10 and on the same k-points, another state, with a net moment of 0.8 μB per formula unit, has a gap that is 0.08 eV narrower."]}, "run_times": {"this_property": ["r²SCAN+rVV10 single point with band energies, 5 runs (24 atoms, 64 k-points, spin-polarised): from 6.8 min (bands at 1 k-point) to 27 min (bands at 182 k-points) on 16 vCPUs, summing to 1.7 h.", "BoltzTraP2, band interpolation and Boltzmann transport (24 atoms, 24 bands, 169 irreducible k-points): 4 s on 4 vCPUs (Intel Xeon).", "Together these used 28 vCPU-hours."]}}